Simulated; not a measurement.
{"formula": "CoMn2Se4", "space_group": "C2/m", "property": "band gap", "method": {"name": "HSE06, without phonons or spin–orbit coupling", "program": "dft", "known_error": "In our tests HSE06 and r²SCAN disagreed on which magnets are half-metals, as on Co₂MnSi and Co₂FeSi, and we have no test of one spin's gap against measurement."}, "notes": ["HSE06 exaggerates a metal's splitting of the spins, and can make a half-metal of one that really has no such gap, or no moments.", "The calculation keeps the crystal's symmetry, so it could miss a gap that needs orbitals or charges to order, or atoms to pair.", "The remaining notes are on the crystal's structure and ground state.", "Without a U, r²SCAN can turn an insulating sulfide or selenide with moments into a metal, as r²SCAN did GaV₄S₈ in our tests, though most such metals had no gap in HSE06 either.", "r²SCAN can give a metal moments that are too large, or that the real one lacks, and can choose the wrong order."], "structure": {"cell": {"a": 12.697, "b": 3.735, "c": 6.389, "beta": 119.35}, "sites": [["Co", "2a", 0, 0, 0], ["Mn", "4i", 0.2605, 0, 0.279], ["Se", "4i", 0.112, 0, 0.4409], ["Se", "4i", 0.3725, 0, 0.029]], "relaxed_in": "r²SCAN", "starting_structure": "a calculated one from the Alexandria database"}, "values": {"band_gap_eV": 0.0, "gap_of_one_spin_eV": 1.99}, "ground_state": {"method": "r²SCAN", "program": "dft", "energy_above_hull_meV_per_atom": 68, "band_gap_eV": 0.0, "magnetic_order": "ferromagnetic"}, "notes_on_the_results": {"notes": ["It is a half-metal in HSE06: the minority spin has a gap of 1.99 eV, with the Fermi level about 0.2 eV above the gap's lower edge.", "In r²SCAN it is a half-metal too."]}, "run_times": {"this_property": ["HSE06 single point with band energies, 2 runs (7 atoms, 135 k-points, bands at 9 k-points, spin-polarised): 55 to 67 s each on 16 vCPUs (AMD EPYC).", "PBEsol+U single point, 2 runs (7 atoms, 30 k-points, spin-polarised): 5 to 7 s each on 4 vCPUs (AMD EPYC).", "PBEsol+U search for the lowest filling of the orbitals (7 atoms, 30 k-points, spin-polarised, light settings): 23 s on 4 vCPUs (AMD EPYC).", "Together these used 35 vCPU-minutes."]}}